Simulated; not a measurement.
{"formula": "ScAlN2", "space_group": "Pmc2_1", "property": "core-level shift in X-ray photoemission", "of": {"line": "N 1s", "reference": "TiN, in space group 225"}, "method": {"name": "r²SCAN without spin–orbit coupling, with a core electron taken out of one atom in a supercell of 64 atoms, and the valence electrons relaxed (ΔSCF). Our own script subtracts the reference crystal's result", "program": "VASP 6.6.1, with our DFT code and pydefect 0.10.1 for a charged supercell's images", "known_error": "In our tests on 31 lines of mostly covalent crystals with a gap and no oxygen or halogen, it missed the measured shifts by 0.3 eV on average, usually too high, and by about 0.9 in diamond, AlN and ZnS, while in ionic oxides most shifts were about 1 eV too high."}, "notes": ["The hole leaves the supercell charged. The screening part includes a correction of +0.42 eV for its periodic images, with the electrons' permittivity of 5.2 to 5.6 that our DFT code gives in r²SCAN.", "Counted from the valence band's top, as the known error's measurements of such crystals are too, a shift tells as much of that top as of the atom's charge. Counted from the Fermi level, as most spectra are, the line would lie higher by up to that top's real distance from the conduction band. The top is r²SCAN's, whose error differs between kinds of state, so a small shift between two crystals with unlike tops may be the functional's.", "The sites of N are numbered as the structure lists them, and a value without a site is the mean over its atoms.", "A positive shift is a higher binding energy than the reference's. The initial-state part is from the level's depth in the ground state, and the screening part is positive where the hole is screened less well than in the reference. Satellites, vibrations and surfaces are left out.", "The level's depth is from the crystal's own cell, and the screening part from two runs of the supercell with the same settings, with the hole and without. There the hole's atom is a species of its own, and the others may have softer PAW files.", "The reference was calculated at its measured structure.", "The remaining notes are on the crystal's structure and ground state.", "The gap in r²SCAN is typically 20 to 30% too narrow, by our tests."], "values": {"binding_energy_from_the_valence_band_top_eV": 394.53, "binding_energy_shift_eV": -2.64, "initial_state_part_eV": -3.63, "screening_part_eV": 0.99, "binding_energy_from_the_valence_band_top_by_site_eV": {"N1": 394.7, "N2": 394.36}, "binding_energy_shift_by_site_eV": {"N1": -2.47, "N2": -2.81}, "initial_state_part_by_site_eV": {"N1": -3.39, "N2": -3.88}, "screening_part_by_site_eV": {"N1": 0.92, "N2": 1.07}, "counted_from": "the valence band's top", "reference_counted_from": "the Fermi level"}, "structure": {"cell": {"a": 3.323, "b": 5.904, "c": 4.952}, "sites": [["Sc", "2a", 0, 0.1755, 0], ["Al", "2b", 0.5, 0.3403, 0.4814], ["N", "2a", 0, 0.1831, 0.5643], ["N", "2b", 0.5, 0.3594, 0.1015]], "relaxed_in": "r²SCAN", "starting_structure": "an ordered model of a disordered alloy, made by putting other elements into a structure from the Materials Project or the Crystallography Open Database and relaxing it with the learned potential PET-OMat"}, "ground_state": {"method": "r²SCAN", "program": "our DFT code", "energy_above_hull_meV_per_atom": 197, "magnetic_order": "none"}, "notes_on_the_results": {"notes": ["The remaining notes are on the crystal's structure and ground state.", "Another structure of this formula, one from the Materials Project in space group Pna2_1, lies 20 meV per atom below the crystal."]}, "run_times": {"this_property": ["Our DFT code, r²SCAN DFPT permittivity and Born charges with their ground state (8 atoms, 90 k-points, further k-points of its own for the field's response): 16 s on 4 vCPUs (AMD EPYC).", "pydefect, image-charge correction: 3 s on 4 vCPUs (Intel Xeon).", "Its runs, timed or not, include those on its reference."]}}